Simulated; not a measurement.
{"reaction": "Hf(nPr)(NMe2)3 → HfH(NMe2)3 + propene", "what": "β-Hydride elimination from nPr in tris(dimethylamido)(propyl)hafnium, in the gas", "ligands": {"nPr": "propyl", "NMe2": "dimethylamido"}, "about": "Each species is calculated as one uncharged molecule in vacuum, in its lowest form found, whatever its form in a real solid, liquid or vapour. Molecules are chosen to fill series, and some have never been made.", "series": ["β-Hydride elimination from nPr in M(nPr)(NMe2)3, in the gas", "β-Hydride elimination from X in Hf(NMe2)3X, in the gas", "β-Hydride elimination from nPr in Hf(nPr)Z3, in the gas"], "method": {"program": "The DFT code, in Gaussian basis sets, with all electrons and scalar relativity (X2C).", "structures": "Shapes, conformers and spins were searched with the learned potential OrbMol-v2. The lowest few of each spin were then relaxed in PBE0-D3(BJ), which also gave the harmonic vibrations. That used x2c-TZVPPall on C and H, and the energies' basis on other atoms.", "energies": "Single points on those structures, each with a search for lower electronic states, in x2c-TZVPPall (quadruple zeta from K on) with added diffuse functions, and with no counterpoise correction. Open shells are unrestricted, and so is a singlet where that lowers it. Each species has the spin that is lowest in ωB97M-V, which is the main method. ωB97M(2) is a double hybrid.", "CCSD(T)": "On restricted Hartree–Fock orbitals, in x2c-TZVPPall, plus MP2's change on going to x2c-QZVPPall with added diffuse functions. Hf to Hg instead have cc-pwCVTZ-PP and cc-pwCVQZ-PP, with core potentials. The valence is correlated, with any shells just under it, and the rest is frozen. It isn't extrapolated to a complete basis.", "thermal_terms": "An ideal gas at 1 bar, of rigid rotors with PBE0-D3(BJ)'s unscaled harmonic vibrations. The entropy of modes under about 100 cm⁻¹ is damped by Grimme's formula. Only one conformer counts, so entropies and free energies of floppy molecules are rough. All the methods share these terms, and the spin–orbit shift.", "charges_and_bond_orders": "Intrinsic charges and spin populations come from the DFT code's own form of intrinsic atomic orbitals, and bond orders are Wiberg–Mayer indices in similar orbitals.", "spin_orbit_coupling": "Its shift is that of self-consistent two-component PBE0, in a triple-zeta basis with spin–orbit core potentials on heavy atoms. A light degenerate radical has its first-order lowering instead, and a free F, Cl or Br atom has its hydride's shift plus that lowering (an atom's from the DFT code's built-in PBE atom)."}, "check_against_measurements": "This kind of step is unchecked, as the check had no such case. On 16 measured enthalpies of reductive elimination (of H2, CH4, SiH4 or a halogen, mostly from groups 13 and 14), ωB97M-V is off by a mean of 11 kJ/mol (3.7%), and passes the marks that were set beforehand.", "check_of_the_search": "Of 139 random reactions that were searched again, with 2.5 times the effort and other random starts, 0 of 263 species and 2 of 32 saddles came out over 4 kJ/mol lower. The largest fall in a barrier was 41 kJ/mol (13%). The reaction enthalpies moved by a mean of 0.1 kJ/mol (0.04%). That leaves out 1 whose repeat hadn't ended.", "products_less_reactants": {"enthalpy_at_298_K_kJ_per_mol": {"ωB97M-V": 106.6, "PBE0-D3(BJ)": 117.9, "r²SCAN-D4": 109.5, "ωB97M(2)": 109.4, "CCSD(T)": 105.8}, "agreement": "The 5 values agree on its sign. They span 12 kJ/mol, or 11% of ωB97M-V's.", "its_parts_kJ_per_mol": {"ωB97M-V electronic energy": 122.3, "spin–orbit shift": 0.1, "PBE0-D3(BJ) zero-point energy": -16.4, "heating to 298 K": 0.5}, "PBE0-D3(BJ)_entropy_at_298_K_J_per_mol_K": 168, "ωB97M-V_Gibbs_energy_at_1_bar_kJ_per_mol": {"298 K": 56, "500 K": 20, "700 K": -16}, "D3(BJ)_dispersion's_part_of_PBE0's_value_kJ_per_mol": 19.9}, "barrier": {"path": "One step, in the reactant's spin, in which a hydrogen moves from the ligand's β carbon to the centre, through a four-membered ring. No other mechanism was searched, and one may be faster.", "search": "It's the lowest found in 40 tries with the learned potential OrbMol-v2, refined in PBE0-D3(BJ). Only the potential's own saddle, which lies close by, was followed downhill to both sides.", "check_against_measurements": "This reaction counts as unchecked, as the check had too few cases like it. A check on 9 measured activation energies (of β-hydride elimination from alkyls of B, Al and Ga, and of the decay of SiH4, Si2H6 and GeH4) missed its marks, as only 5 gave a saddle in PBE0. With ωB97M-V added for such saddles, 9 of the same cases give one, and ωB97M-V is off by a mean of 10 kJ/mol (6.3%), and most on Si2H6, whose saddle lies under its products. Its changes between like molecules are 83% off, and too few are clear for a verdict.", "from_the_separate_reactants_to_the_saddle_without_tunnelling": {"enthalpy_at_298_K_kJ_per_mol": {"ωB97M-V": 137.1, "PBE0-D3(BJ)": 136.7, "r²SCAN-D4": 127.4, "ωB97M(2)": 137.3, "CCSD(T)": 138.1}, "agreement": "The 5 values agree on its sign. They span 11 kJ/mol, or 8% of ωB97M-V's.", "its_parts_kJ_per_mol": {"ωB97M-V electronic energy": 150.5, "spin–orbit shift": 0.3, "PBE0-D3(BJ) zero-point energy": -12.5, "heating to 298 K": -1.2}, "PBE0-D3(BJ)_entropy_at_298_K_J_per_mol_K": -7, "ωB97M-V_Gibbs_energy_at_1_bar_kJ_per_mol": {"298 K": 139, "500 K": 140, "700 K": 141}, "D3(BJ)_dispersion's_part_of_PBE0's_value_kJ_per_mol": -1.4}, "saddle_in_PBE0-D3(BJ)": {"imaginary_wavenumber_cm⁻¹": 295, "breaking": [{"bond": "C–H", "length_Å": 1.801, "order": 0.24}, {"bond": "Hf–C", "length_Å": 2.534, "order": 0.3}], "forming": [{"bond": "Hf–H", "length_Å": 1.904, "order": 0.53}], "moving_hydrogen's_intrinsic_charge_e": -0.25, "centre's_intrinsic_charge_e": 1.28, "atoms_Å": "Hf 0.000 0.000 0.000; C 3.184 -0.128 1.509; C 1.782 -0.286 2.014; C 0.954 0.791 2.210; H 3.554 -1.040 1.044; H 3.250 0.684 0.784; H 3.833 0.121 2.354; H 1.269 -1.284 0.605; H 1.589 -1.190 2.581; H 1.270 1.778 1.893; H 0.105 0.730 2.878; C -2.751 1.497 0.563; N -1.847 0.398 0.744; C -2.296 -0.556 1.720; H -2.907 2.064 1.494; H -2.367 2.191 -0.188; H -3.741 1.158 0.224; H -2.405 -0.118 2.725; H -1.583 -1.390 1.811; H -3.263 -1.004 1.447; C 0.730 2.875 -0.679; N 0.825 1.499 -1.099; C 1.437 1.378 -2.397; H 0.180 3.486 -1.410; H 0.200 2.964 0.275; H 1.719 3.339 -0.549; H 2.467 1.764 -2.398; H 1.471 0.334 -2.712; H 0.881 1.938 -3.163; C -1.749 -1.722 -1.893; N -0.420 -1.428 -1.413; C 0.538 -2.317 -2.019; H -2.043 -2.760 -1.670; H -2.485 -1.060 -1.436; H -1.818 -1.601 -2.985; H 0.547 -2.214 -3.115; H 1.547 -2.115 -1.656; H 0.313 -3.373 -1.800"}}, "rates": {"method": "Transition-state theory for this one path, with no tunnelling or recrossing. It's capped where the step or its reverse would outrun the collisions of hard spheres 5 Å across. It's the forward rate alone, in the high-pressure limit, so a small molecule at a reactor's pressure can be far slower, and a surface far faster. The rates aren't checked against measurements, and an error of 10 kJ/mol changes one 8-fold at 300 °C. The methods share their entropies, whose error can be tenfold too, and isn't in the spread.", "200 °C": {"log10_of_the_rate_per_s": {"ωB97M-V": -2.5, "PBE0-D3(BJ)": -2.4, "r²SCAN-D4": -1.4, "ωB97M(2)": -2.5, "CCSD(T)": -2.6}, "spread_across_methods_in_powers_of_ten": 1.2, "in_ωB97M-V": {"set_by": "the saddle", "ΔH_kJ_per_mol": 137, "log10_of_the_prefactor_of_exp(−ΔH/RT)_per_s": 12.6}}, "300 °C": {"log10_of_the_rate_per_s": {"ωB97M-V": 0.3, "PBE0-D3(BJ)": 0.3, "r²SCAN-D4": 1.1, "ωB97M(2)": 0.2, "CCSD(T)": 0.2}, "spread_across_methods_in_powers_of_ten": 1.0, "in_ωB97M-V": {"set_by": "the saddle", "ΔH_kJ_per_mol": 137, "log10_of_the_prefactor_of_exp(−ΔH/RT)_per_s": 12.7}}, "400 °C": {"log10_of_the_rate_per_s": {"ωB97M-V": 2.2, "PBE0-D3(BJ)": 2.2, "r²SCAN-D4": 3.0, "ωB97M(2)": 2.2, "CCSD(T)": 2.1}, "spread_across_methods_in_powers_of_ten": 0.8, "in_ωB97M-V": {"set_by": "the saddle", "ΔH_kJ_per_mol": 137, "log10_of_the_prefactor_of_exp(−ΔH/RT)_per_s": 12.8}}}, "species": [{"species": "Hf(nPr)(NMe2)3", "name": "tris(dimethylamido)(propyl)hafnium", "formula": "C9H25HfN3", "spin": "singlet", "starts_relaxed": {"by the learned potential": 40, "by DFT, until clearly higher": 2}, "in_PBE0-D3(BJ)": {"bonds_to_the_centre": [{"ligand": "nPr", "count": 1, "distances_Å": {"Hf–C": 2.248}, "bond_order": 0.77, "relaxed_force_constant_N_per_m": 170, "ligand's_intrinsic_charge_e": -0.44}, {"ligand": "NMe2", "count": 3, "distances_Å": {"Hf–N": 2.023}, "bond_order": 1.0, "relaxed_force_constant_N_per_m": 311, "ligand's_intrinsic_charge_e": -0.3}], "angles_degrees": {"C–Hf–N": [105, 107, 108], "N–Hf–N": [112]}, "centre's_charge_e": {"intrinsic": 1.35, "Bader": 2.38}, "dipole_moment_D": 1.29, "highest_filled_level_eV": -6.0, "orbital_gap_eV": 5.7, "zero_point_energy_kJ_per_mol": 881.8, "entropy_at_298_K_J_per_mol_K": 627, "strongest_harmonic_infrared_bands_[cm⁻¹,km/mol]": [[984, 341], [1295, 164], [2969, 617], [3005, 311], [3050, 130]], "atoms_Å": "Hf 0.000 0.000 0.000; C 3.574 -0.248 1.046; C 2.545 -1.136 1.729; C 1.174 -0.473 1.857; H 4.548 -0.736 0.972; H 3.258 0.029 0.035; H 3.709 0.684 1.602; H 2.456 -2.075 1.172; H 2.937 -1.420 2.714; H 1.278 0.459 2.435; H 0.517 -1.108 2.472; C -2.448 1.937 0.549; N -1.792 0.662 0.664; C -2.555 -0.289 1.436; H -2.628 2.393 1.534; H -1.841 2.631 -0.036; H -3.424 1.849 0.051; H -2.731 0.061 2.463; H -2.026 -1.247 1.514; H -3.534 -0.497 0.983; C 1.254 2.649 -0.269; N 1.008 1.434 -1.009; C 1.630 1.440 -2.305; H 0.851 3.533 -0.783; H 0.781 2.609 0.721; H 2.327 2.819 -0.102; H 2.723 1.548 -2.232; H 1.419 0.511 -2.838; H 1.265 2.269 -2.928; C -1.288 -2.537 -1.403; N -0.158 -1.716 -1.062; C 1.086 -2.253 -1.559; H -1.195 -3.554 -0.993; H -2.212 -2.104 -1.014; H -1.403 -2.638 -2.492; H 1.090 -2.334 -2.655; H 1.932 -1.612 -1.281; H 1.298 -3.251 -1.151"}}, {"species": "HfH(NMe2)3", "name": "tris(dimethylamido)hydridohafnium", "formula": "C6H19HfN3", "spin": "singlet", "starts_relaxed": {"by the learned potential": 32, "by DFT, until clearly higher": 1}, "in_PBE0-D3(BJ)": {"bonds_to_the_centre": [{"ligand": "H", "count": 1, "distances_Å": {"Hf–H": 1.872}, "bond_order": 0.78, "relaxed_force_constant_N_per_m": 151, "ligand's_intrinsic_charge_e": -0.39}, {"ligand": "NMe2", "count": 3, "distances_Å": {"Hf–N": 2.015}, "bond_order": 1.02, "relaxed_force_constant_N_per_m": 317, "ligand's_intrinsic_charge_e": -0.29}], "angles_degrees": {"H–Hf–N": [107, 108], "N–Hf–N": [111, 112]}, "centre's_charge_e": {"intrinsic": 1.27, "Bader": 2.35}, "dipole_moment_D": 2.06, "highest_filled_level_eV": -6.21, "orbital_gap_eV": 5.93, "zero_point_energy_kJ_per_mol": 656.1, "entropy_at_298_K_J_per_mol_K": 531, "strongest_harmonic_infrared_bands_[cm⁻¹,km/mol]": [[561, 232], [981, 352], [1633, 328], [2972, 527], [3013, 228]], "atoms_Å": "Hf 0.000 0.000 0.000; H -0.229 1.854 0.106; C -0.241 -0.043 -2.903; N 0.678 -0.415 -1.851; C 1.890 -1.005 -2.351; H 0.199 0.689 -3.593; H -0.562 -0.912 -3.495; H -1.146 0.421 -2.488; H 2.434 -0.319 -3.015; H 2.555 -1.274 -1.528; H 1.687 -1.920 -2.926; C 2.643 0.070 1.224; N 1.340 -0.526 1.411; C 1.273 -1.369 2.574; H 3.426 -0.688 1.081; H 2.934 0.696 2.078; H 2.654 0.721 0.340; H 0.275 -1.800 2.680; H 1.499 -0.811 3.494; H 1.990 -2.200 2.515; C -2.663 -1.676 -0.461; N -1.797 -0.849 0.334; C -2.336 -0.572 1.646; H -3.644 -1.207 -0.619; H -2.843 -2.650 0.015; H -2.220 -1.865 -1.441; H -1.659 0.076 2.220; H -3.300 -0.049 1.592; H -2.484 -1.489 2.233"}}, {"species": "propene", "name": "propene", "formula": "C3H6", "smiles": "C=CC", "spin": "singlet"}], "run_times": ["search over shapes, conformers and spins, with the learned potential OrbMol-v2, 3 runs (9 to 38 atoms): 18 to 522 s each on 4 vCPUs (AMD EPYC).", "PBE0-D3(BJ) relaxations and vibrations, in the DFT code, 2 runs (29 to 38 atoms): 204 to 1,131 s each on 16 vCPUs (AMD EPYC).", "single points in four functionals, with PBE0's charges and bond orders, in the DFT code, 3 runs (29 to 38 atoms): 120 to 387 s each on 16 vCPUs (AMD EPYC, Intel Xeon).", "PBE0-D3(BJ) relaxations and vibrations, in the DFT code (9 atoms): 12 s on 4 vCPUs (AMD EPYC).", "single points in four functionals, with PBE0's charges and bond orders, in the DFT code (9 atoms): 27 s on 4 vCPUs (AMD EPYC).", "PBE0 single points without and with spin–orbit coupling, in the DFT code, 2 runs (38 atoms): 37 to 38 s each on 16 vCPUs (AMD EPYC).", "CCSD(T) in a triple-zeta basis, and MP2 in a quadruple-zeta one, in the DFT code, 3 runs (29 to 38 atoms): 48 to 100 s each on one H200.", "PBE0 single points without and with spin–orbit coupling, in the DFT code (29 atoms): 20 s on 8 vCPUs (AMD EPYC).", "PBE0 single points without and with spin–orbit coupling, in the DFT code (9 atoms): 4 s on 4 vCPUs (AMD EPYC).", "CCSD(T) in a triple-zeta basis, and MP2 in a quadruple-zeta one, in the DFT code (9 atoms): 7 s on 8 vCPUs (AMD EPYC).", "search for the saddle point, with the learned potential OrbMol-v2 (38 atoms): 1,557 s on 4 vCPUs (AMD EPYC).", "PBE0-D3(BJ) saddle search and vibrations, in the DFT code (38 atoms): 458 s on 16 vCPUs (AMD EPYC)."]}